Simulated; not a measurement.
{"formula": "RbDyZnTe3", "space_group": "Cmcm", "property": "electric field gradients and quadrupole couplings", "method": {"name": "r²SCAN+rVV10", "program": "our DFT code", "known_error": "In our tests on 74 crystals, 83 quadrupole couplings of various elements lay typically 10% from the measured ones, and within 25% four times in five, though small ones can be far off."}, "notes": ["The gradients are for atoms at rest. Vzz is the tensor's principal value of largest size. A coupling is the size of eQVzz/h, for the isotope's tabulated quadrupole moment Q (Stone, IAEA, INDC(NDS)-0833, 2021). A site's number counts its element's sites in the structure's order.", "Spin–orbit coupling is left out, which can move the gradients at and beside Te. In our tests it moved some heavy elements' by next to nothing, and Bi's in Bi₂Se₃ by over half.", "Any hyperfine field from the 4f moments of Dy is left out.", "The remaining notes are on the crystal's structure and ground state.", "Dy is calculated as trivalent, with its 4f electrons held in the core, so their moment and levels are left out. Its PAW file is pslibrary's, regenerated with an added f projector that was set by agreement with VASP.", "The gap in r²SCAN+rVV10 is typically 20 to 30% too narrow, by our tests.", "With spin–orbit coupling a gap in r²SCAN+rVV10 is usually too narrow, so it needn't be nearer the real one than the gap without.", "The ground state's values with spin–orbit coupling are our DFT code's without it, plus the changes that VASP finds in r²SCAN, since our DFT code can't add it with our PAW files that hold 4f electrons in the core."], "caution": "The crystal's structure or ground state is in some doubt; see the notes after the results.", "values": {"sites": {"Rb": {"Vzz_1e21_V_per_m2": 0.43, "asymmetry": 0.56, "isotope": "87Rb", "quadrupole_coupling_size_MHz": 1.4, "highest_NQR_line_MHz": 0.736}, "Dy": {"Vzz_1e21_V_per_m2": null}, "Zn": {"Vzz_1e21_V_per_m2": -2.69, "asymmetry": 0.6, "Vzz_axis": "along c", "isotope": "67Zn", "quadrupole_coupling_size_MHz": 7.95, "highest_NQR_line_MHz": 2.25}, "Te1": {"Vzz_1e21_V_per_m2": 15.9, "asymmetry": 0.67}, "Te2": {"Vzz_1e21_V_per_m2": 23.6, "asymmetry": 0.01}}}, "structure": {"cell": {"a": 4.369, "b": 15.958, "c": 11.58}, "sites": [["Rb", "4c", 0, 0.2525, 0.25], ["Dy", "4a", 0, 0, 0], ["Zn", "4c", 0, 0.5389, 0.25], ["Te", "4c", 0, 0.9357, 0.25], ["Te", "8f", 0, 0.3716, 0.5591]], "relaxed_in": "r²SCAN+rVV10", "starting_structure": "a calculated one from the Open Quantum Materials Database"}, "ground_state": {"method": "r²SCAN+rVV10", "program": "our DFT code", "energy_above_hull_meV_per_atom": 0, "magnetic_order_without_4f_moments": "none"}, "notes_on_the_results": {"notes": ["In 10²¹ V/m², Vzz comes out as +6.28 (asymmetry 0.27) at Dy. That isn't given as a value, since the 4f electrons are frozen as a round shell, which leaves out their own gradient.", "The remaining notes are on the crystal's structure and ground state.", "The ground state's band edges weren't searched for again with spin–orbit coupling, so its gap with that may be too wide."]}, "run_times": {"this_property": ["Our DFT code, r²SCAN+rVV10 single point with electric field gradients (12 atoms, 120 k-points): 23 s on 4 vCPUs (AMD EPYC)."]}}